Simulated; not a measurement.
{"material": "amorphous Sb₄₈Se₅₂", "nominal_atomic_percent": {"Sb": 48.0, "Se": 52.0}, "how_its_cells_were_made": "A learned potential (a NEP) cooled 6 melts of about 100 atoms (starting temperature 1200 K) at 0.7 K/ps, under 0.3 GPa, and another, PET-MAD, annealed them. VASP, in r²SCAN+rVV10 without spin, then relaxed each glass's atoms and volume at 0 K. The melts were cooled under a load, which was chosen to bring six trial glasses near their measured densities. So fast a quench leaves more disorder than a real glass has, and the composition may really crystallise or unmix.", "cell": "Number 1 of 5. One cell's values scatter about the glass's.", "atoms_in_the_cell": {"Sb": 48, "Se": 52}, "structure": {"method": "A learned potential's quench, last relaxed in r²SCAN+rVV10 by our DFT code.", "cubic_cell_side_angstrom": 14.681, "positions_angstrom": {"Sb": [[9.58, 11.14, 9.14], [3.1, 9.91, 12.13], [8.87, 12.88, 11.41], [4.37, 8.54, 1.69], [12.98, 12.64, 13.95], [1.88, 10.87, 8.07], [12.57, 6.12, 1.13], [2.79, 2.37, 7.7], [13.31, 9.76, 2.64], [1.12, 3.76, 3.63], [7.53, 6.96, 0.66], [7.55, 11.92, 7.14], [13.65, 8.27, 10.8], [11.58, 13.8, 8.07], [7.53, 0.02, 1.98], [12.79, 7.76, 8.02], [11.64, 10.19, 11.66], [11.28, 7.2, 5.1], [4.39, 3.43, 1.81], [1.01, 13.95, 10.29], [3.66, 4.99, 8.57], [5.61, 0.79, 10.93], [10.88, 8.12, 2.43], [13.93, 5.96, 3.67], [4.96, 8.77, 6.98], [2.48, 11.56, 4.7], [11.01, 4.25, 8.59], [4.15, 5.87, 4.72], [13.99, 4.34, 10.61], [6.97, 3.31, 13.35], [7.07, 5.39, 10.08], [14.31, 0.98, 6.37], [8.78, 6.29, 6.16], [4.13, 0.29, 4.57], [7.42, 11.84, 2.66], [11.21, 9.71, 6.48], [13.81, 10.36, 5.51], [1.42, 13.62, 1.48], [2.74, 6.23, 12.24], [10.93, 3.42, 13.41], [7.7, 9.93, 14.29], [0.85, 2.02, 13.23], [3.9, 13.97, 13.67], [6.68, 11.1, 11.88], [7.27, 2.4, 7.5], [7.98, 9.05, 10.33], [9.77, 0.23, 5.04], [12.78, 1.42, 1.57]], "Se": [[5.27, 3.58, 4.24], [9.75, 6.65, 8.56], [1.53, 14.37, 4.18], [13.48, 4.69, 7.85], [12.41, 1.23, 13.65], [0.83, 12.72, 13.56], [13.54, 2.65, 4.51], [12.76, 13.66, 5.69], [7.34, 9.47, 6.22], [7.41, 14.09, 9.63], [0.39, 4.54, 13.32], [4.97, 0.99, 8.17], [6.06, 4.68, 7.25], [10.25, 14.46, 2.58], [12.14, 6.12, 11.23], [9.3, 11.6, 0.76], [1.8, 13.48, 7.87], [9.72, 8.5, 12.24], [0.17, 8.13, 6.41], [3.55, 9.08, 4.79], [7.29, 0.86, 4.44], [12.45, 1.58, 8.23], [1.91, 5.11, 5.84], [5.59, 11.06, 0.84], [9.41, 12.31, 5.31], [6.61, 7.9, 2.89], [1.1, 10.84, 10.58], [4.93, 12.49, 4.59], [8.1, 2.99, 9.91], [3.49, 1.88, 13.48], [5.29, 7.43, 14.13], [1.27, 5.98, 10.0], [3.83, 13.48, 11.06], [4.67, 0.6, 2.07], [8.25, 5.4, 12.52], [10.77, 4.16, 1.21], [9.76, 3.83, 6.25], [4.0, 8.02, 10.64], [13.45, 13.43, 1.88], [0.45, 7.94, 2.46], [6.43, 14.32, 13.42], [6.91, 4.07, 1.19], [4.74, 4.28, 10.85], [0.71, 1.9, 1.17], [1.88, 11.1, 2.25], [13.15, 12.69, 9.72], [1.63, 8.33, 13.52], [3.21, 5.98, 2.29], [1.47, 1.93, 9.88], [4.5, 10.91, 8.38], [9.0, 1.73, 13.59], [12.75, 10.08, 14.07]]}}, "density": {"method": "The volume that VASP's r²SCAN+rVV10 gave after the learned potential's quench.", "known_error": "It was about 4% under the measured density in 32 chalcogenide glasses and films.", "g_per_cm3": 5.22}, "thermal_conductivity": {"method": "Calculated by the harmonic theory of Allen and Feldman, in r²SCAN+rVV10 without spin, by our plane-wave PAW DFT code. That relaxed the cell's atoms again at its volume, to 0.003 eV/Å, and found its force constants by perturbation theory, at 300 eV and Γ. They were interpolated to 4×4×4 wavevectors. The long-ranged forces of the Born charges are left out in this cell, where the filled and empty levels at that k-point, which may be a defect's, lie within 0.5 eV, and the levels there are smeared by 0.05 eV. A mode's diffusivity sums its couplings to the others by the heat flux, and we gave that sum's delta function a Gaussian's standard deviation of 0.33 meV, which is four spacings of the lower half of the modes. The modes have Bose–Einstein statistics, and the structure is frozen at every temperature. Anharmonicity, the long free paths of sound waves, any electrons' heat and a film's interfaces are left out.", "known_error": "It usually reads low, and it failed its check on changes. For about 35 chalcogenide glasses and films at room temperature, it gave a median of about 0.75 of the measured value, and 0.6 to 1.15 for eight in ten. Most bulk selenides read about 0.7, as did Ge₂Sb₂Te₅, the best-measured film, while one laboratory's films and two Te-rich glasses mostly read high. It followed the changes among bulk Ge–Ga–Se glasses, but among like tellurides it did worse than assuming none. Other temperatures are unchecked, and many such glasses soften or crystallise below 600 K.", "cautions": ["Some of these results are doubtful; see the notes after them."], "at_300_k_w_per_m_k": 0.16, "along_x_y_and_z_at_300_k_w_per_m_k": [0.162, 0.167, 0.15], "by_temperature_w_per_m_k": {"100 K": 0.145, "150 K": 0.154, "200 K": 0.157, "250 K": 0.159, "300 K": 0.16, "400 K": 0.161, "500 K": 0.161, "600 K": 0.161}, "notes_on_the_results": {"cautions": ["In this cell, some interpolated modes away from Γ are imaginary, and are left out."]}}, "notes_on_the_results": {"remarks": ["One melt gave no relaxation. The relaxation stalled."]}, "run_times": ["r²SCAN+rVV10 relaxation, perturbation theory and Allen–Feldman sums in our DFT code (100 atoms): 1,077 s on 16 vCPUs (AMD EPYC)."]}